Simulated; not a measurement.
{"title": "HF breaking the last Si–Si back bond of (*Si)SiF₃, with a second HF as the proton's relay, on Si(100)-(2×1), with one H on each dimer atom (after 2 HF)", "sort": "cleavage of the last back bond", "process": "chemical etching, by neutral molecules or atoms in a vacuum, with no ions, light or solvent", "equation": "(*Si)SiF₃ + HF(g) + HF(g) → *SiH + HF(g) + SiF₄(g)", "notation": "A star marks an atom that is bound to the rest of the solid, a dot a dangling bond, and (g) one molecule or atom in the gas.", "surface": "Si(100)-(2×1), with one H on each dimer atom. On the reacting Si atom, F took the place of H. The surface had already been through (*Si)₂(*SiH)SiF + HF(g) → (*Si)₂SiF₂ + *SiH₂. Then came (*Si)₂SiF₂ + HF(g) → (*Si)SiF₃ + *SiH. Each earlier step gave the lowest such product that a search found, whatever its barrier.", "molecules": ["HF, hydrogen fluoride"], "series": [{"series": "A molecule breaks one of a surface atom's bonds (the etchant: HF; the surface: Si(100)-(2×1), with one H on each dimer atom; the site: 1; the bond: to *Si (a back bond); the atom's end groups: F₃; the atom's bonds to the solid: 1; the earlier steps: 2 × HF)", "what_changes": "the proton's relay", "here": "HF"}, {"series": "A molecule breaks one of a surface atom's bonds (the etchant: HF; the proton's relay: HF; the atom's end groups: F₃; the atom's bonds to the solid: 1; the earlier steps: 2 × HF; the kind of bond: one to the solid)", "what_changes": "the surface and its site", "here": "Si(100)-(2×1), with one H on each dimer atom; site 1; (*Si)SiF₃; bond to *Si (a back bond)"}, {"series": "A molecule breaks one of a surface atom's bonds (the etchant: HF; the proton's relay: HF; the surface: Si(100)-(2×1), with one H on each dimer atom; the site: 1; the atom's end groups at first: F; the kind of bond: one to the solid; the earlier steps' gas: HF)", "what_changes": "the number of earlier steps on that atom, and where an atom has unlike bonds the one that breaks", "here": "2, (*Si)SiF₃, bond to *Si (a back bond)"}], "method": {"slab": "The slab was cut from the bulk crystal, with 7 atomic layers and an H-capped back. The lowest 2 layers and their H are held. For this record DFT relaxed all but the 32 held atoms of the slab's 84 (Si₅₆H₂₅F₃), in a periodic cell of 10.87 by 10.87 Å at 90° (1.18 nm²) that is 25 Å high.", "dft": "Plane-wave PAW DFT, with a cutoff of 570 eV (around which the plane waves fade out), a 2×2 mesh of k-points shifted from Γ by 0.5 and 0.5 of a step, Gaussian smearing of 0.01 eV and a dipole correction. Each gas is one molecule in a box, at the same cutoff. Structures were converged on r²SCAN+rVV10's own forces, to 0.03 eV/Å unless a doubt says otherwise, by our optimiser, in which a learned potential only chooses the next point. Each energy is then a single point with a search for lower electronic states, magnetic ones included. The values in HSE06-D3(BJ), rev-vdW-DF2, RPBE and ωB97M-V are such single points on r²SCAN+rVV10's structures, and not those methods' own minima or saddles. RPBE has no dispersion term, so can put a state that dispersion binds, as it does a large adsorbed molecule, far too high.", "search": "Paths were searched with the potential PET-MAD (PET-MAD-S 1.6, learned from r²SCAN without spin), with D3(BJ) added. From 1 choice of reacting atoms it relaxed 197 poses with the bonds half made, tried to climb from 29 of them to saddles, and drove the bonds from 16 other starts, and found 38 paths, repeats included. 5 of the lowest paths were then tried in DFT. The record gives one that runs downhill from the gas if there is one, and otherwise the lowest, preferring those without side reactions. Each saddle has a negative curvature in DFT, and was followed down on both sides. A lower path, or another reaction altogether, may exist. Any barrier between the gas and the path's start wasn't searched for in DFT. Beside those counts, a second search from 36 new starts, with another learned potential, offered DFT two further paths. The lowest product was also sought by a second search, from new starts.", "clusters": "A value “on a cluster” is the slab's in ωB97M-V, plus the named method's less ωB97M-V's on H11F5Si5, which is cut from each structure around the reacting atoms, with H on its 8 cut bonds. A gas is its own cluster. Those runs are the DFT code's, all-electron and scalar-relativistic, with the functionals in x2c-TZVPPall with added diffuse functions, and with no counterpoise correction. CCSD(T) is on restricted Hartree–Fock orbitals, with a frozen core and frozen natural orbitals, in x2c-TZVPPall, and MP2 adds the step to x2c-QZVPPall with diffuse functions, without extrapolating. Whatever the cluster leaves out, such as most of a molecule's binding by dispersion, stays the hybrid's. As a test of the cut, the change from r²SCAN+rVV10 to ωB97M-V in the barrier differs by 0.05 eV between cluster and slab, or 3% of that value.", "zero_point_terms": "They are harmonic, from the vibrations of 13 atoms at and around the reacting bonds, with all the others held.", "warnings": "The optimiser's points go through the program's interface for dynamics, which can warn of a trajectory's energy whenever the search jumps to an unrelated structure. A real change of electronic state at a given structure shows against its single point, and is then listed as a doubt."}, "known_errors": ["Where 17 saddles from the same search were set against experiments, mostly for small molecules on silicon and metals, r²SCAN+rVV10's energy from the gas was off by 0.38 eV on average (70% of their mean size), and too low in 16. Against seven measured activation energies of eliminations from silanes, halodisilanes and germanes in the gas, r²SCAN+rVV10 with zero-point terms was off by 0.18 eV on average (8%), and missed our mark on the changes between like reactions (0.28 eV off, or about 100% of their mean size). On those molecules ωB97M-V (7%) and CCSD(T) (5%) met our marks. The highest step of one atom's removal didn't predict the measured activation energies of eight whole etches of Si and SiO₂, and missed our mark. Three of those, all by halogens or their atoms, had a stage for which no path to a stable product was found, and the other five were off by 0.8 eV on average (about 80%).", "In a random 44 steps with a whole barrier, a harder search from another seed moved that by a mean 0.04 eV (3%), and lowered no highest saddle by over 0.05 eV, but in two it found only a barrier 0.3 or 0.5 eV (5 or 48%) higher. Of eight with a partial or stray path, it lowered one by 1.05 eV (75% of those barriers' mean). Of 11 with no barrier, it gave a saddle in one. ", "Energies are electronic ones, extrapolated to no smearing, with no zero-point, thermal or entropy terms and no spin–orbit coupling. They hold for this slab and coverage, and the slab's size wasn't varied for this case.", "A surface that earlier steps prepared may not be in its lowest form. ", "The earlier steps leave the group in a pit, where its neighbours' new atoms can press on it, and its leaving relieves that strain. "], "doubts": ["This is the flat monohydride, whereas a wafer that was last cleaned in HF is rougher and richer in H."], "reacting_bonds": {"mechanism_searched": "The reacting Si atom gains F, and the Si atom from which it parts gains H. The proton goes by way of a second HF, which takes it and gives up one of its own.", "site_and_mechanism": "by a relay", "bonds_to_form": ["Si49–F85", "F87–H86", "Si48–H88"], "bonds_to_break": ["F85–H86", "F87–H88", "Si49–Si48"]}, "outcome": "Two saddles were found on the path. On its path the second molecule reacts by itself, and relays no proton, and the first only takes its place afterwards.", "values": [{"quantity": "barrier", "definition": "The energy of saddle 1 less that of the adsorbed complex. It's the path's largest rise from a minimum to a later saddle. The path itself starts 0.03 eV above the latter, and no barrier between those two was calculated.", "eV": {"r²SCAN+rVV10": 1.56, "CCSD(T) on a cluster": 1.9, "HSE06-D3(BJ)": 1.82, "rev-vdW-DF2": 1.58, "RPBE": 1.83, "ωB97M-V": 1.78}, "agreement": "The slab's 4 methods with dispersion span 0.26 eV, or 17% of r²SCAN+rVV10's value.", "zero_point_term_to_add_eV": {"r²SCAN+rVV10": -0.14}}, {"quantity": "saddle's energy from the gas", "definition": "The energy of saddle 1 less that of the reactants apart. It's negative where the saddle lies below the gas's level.", "eV": {"r²SCAN+rVV10": 0.83, "CCSD(T) on a cluster": 1.27, "HSE06-D3(BJ)": 1.2, "rev-vdW-DF2": 0.95, "RPBE": 1.69, "ωB97M-V": 1.12}, "agreement": "The slab's 4 methods with dispersion agree on the sign, and span 0.37 eV, or 45% of r²SCAN+rVV10's value. RPBE, without dispersion, has the same sign as r²SCAN+rVV10.", "zero_point_term_to_add_eV": {"r²SCAN+rVV10": 0.01}}, {"quantity": "reverse barrier", "definition": "The energy of saddle 1 less that of intermediate 1. It's the largest such rise on the way back from the path's end. Each method takes its own largest such value, among the sound states that it calculated, so in RPBE it's from the path's end to saddle 1.", "eV": {"r²SCAN+rVV10": 2.87, "CCSD(T) on a cluster": 3.27, "HSE06-D3(BJ)": 2.97, "rev-vdW-DF2": 2.76, "RPBE": 3.32, "ωB97M-V": 3.08}, "agreement": "The slab's 4 methods with dispersion span 0.32 eV, or 11% of r²SCAN+rVV10's value.", "zero_point_term_to_add_eV": {"r²SCAN+rVV10": -0.08}}, {"quantity": "adsorption energy", "definition": "The energy of the adsorbed complex less that of the reactants apart. It's negative where the gas binds, before it reacts. Only places near the reacting sites were searched.", "eV": {"r²SCAN+rVV10": -0.73, "CCSD(T) on a cluster": -0.63, "HSE06-D3(BJ)": -0.62, "rev-vdW-DF2": -0.63, "RPBE": -0.14, "ωB97M-V": -0.66}, "agreement": "The slab's 4 methods with dispersion agree on the sign, and span 0.11 eV, or 15% of r²SCAN+rVV10's value. RPBE, without dispersion, has the same sign as r²SCAN+rVV10.", "zero_point_term_to_add_eV": {"r²SCAN+rVV10": 0.15}}, {"quantity": "reaction energy", "definition": "The energy of the products apart less that of the reactants apart. It's negative where the step releases energy. The surface after was relaxed from this path's end, and may not be in its lowest form.", "eV": {"r²SCAN+rVV10": -1.5, "CCSD(T) on a cluster": -1.54, "HSE06-D3(BJ)": -1.29, "rev-vdW-DF2": -1.37, "RPBE": -1.81, "ωB97M-V": -1.46}, "agreement": "The slab's 4 methods with dispersion agree on the sign, and span 0.21 eV, or 14% of r²SCAN+rVV10's value. RPBE, without dispersion, has the same sign as r²SCAN+rVV10.", "zero_point_term_to_add_eV": {"r²SCAN+rVV10": 0.02}}, {"quantity": "reaction energy before anything leaves", "definition": "The energy of the path's end less that of the reactants apart.", "eV": {"r²SCAN+rVV10": -2.04, "CCSD(T) on a cluster": -1.99, "HSE06-D3(BJ)": -1.77, "rev-vdW-DF2": -1.8, "RPBE": -1.63, "ωB97M-V": -1.95}, "agreement": "The slab's 4 methods with dispersion agree on the sign, and span 0.27 eV, or 13% of r²SCAN+rVV10's value. RPBE, without dispersion, has the same sign as r²SCAN+rVV10.", "zero_point_term_to_add_eV": {"r²SCAN+rVV10": 0.09}}, {"quantity": "desorption energy of what leaves", "definition": "The energy of the products apart less that of the path's end. It includes the surface's relaxation afterwards, and no barrier to it was searched for.", "eV": {"r²SCAN+rVV10": 0.54, "CCSD(T) on a cluster": 0.46, "HSE06-D3(BJ)": 0.49, "rev-vdW-DF2": 0.43, "RPBE": -0.18, "ωB97M-V": 0.49}, "agreement": "The slab's 4 methods with dispersion agree on the sign, and span 0.11 eV, or 20% of r²SCAN+rVV10's value. RPBE, without dispersion, has the opposite sign to r²SCAN+rVV10.", "zero_point_term_to_add_eV": {"r²SCAN+rVV10": -0.07}}], "rate_constants": {"about": "log₁₀ of rates in s⁻¹ over one saddle at one site, by harmonic transition-state theory. Each takes its method's energies, and r²SCAN+rVV10's quantum vibrations of the atoms that the zero-point terms cover, with those under 50 cm⁻¹ raised to that. The spread is that of the methods with dispersion. It isn't the whole error, since tunnelling, other paths, anharmonic motion and the other atoms' entropy are left out. None is given where a barrier is too low for the theory, or from a molecule that the method binds by under 3kT. They haven't been checked against measurements, and aren't rates of growth or etching.", "tables": [{"of": "From the adsorbed complex over saddle 1. The molecule can desorb instead, so this doesn't rank gases by how readily they react.", "rates": [{"celsius": 25, "log10_per_second": {"r²SCAN+rVV10": -12.1, "CCSD(T) on a cluster": -17.9, "HSE06-D3(BJ)": -16.5, "rev-vdW-DF2": -12.5, "RPBE": null, "ωB97M-V": -15.9}, "spread_in_decades": 5.8}, {"celsius": 250, "log10_per_second": {"r²SCAN+rVV10": -1.8, "CCSD(T) on a cluster": -5.1, "HSE06-D3(BJ)": -4.3, "rev-vdW-DF2": -2.0, "RPBE": null, "ωB97M-V": -4.0}, "spread_in_decades": 3.3}, {"celsius": 600, "log10_per_second": {"r²SCAN+rVV10": 3.7, "CCSD(T) on a cluster": 1.7, "HSE06-D3(BJ)": 2.2, "rev-vdW-DF2": 3.6, "RPBE": null, "ωB97M-V": 2.4}, "spread_in_decades": 2.0}]}, {"of": "Backwards from intermediate 1 over saddle 1. The molecule can desorb instead, so this doesn't rank gases by how readily they react.", "rates": [{"celsius": 25, "log10_per_second": {"r²SCAN+rVV10": -35.7, "CCSD(T) on a cluster": -42.4, "HSE06-D3(BJ)": -37.3, "rev-vdW-DF2": -33.7, "RPBE": null, "ωB97M-V": -39.2}, "spread_in_decades": 8.7}, {"celsius": 250, "log10_per_second": {"r²SCAN+rVV10": -15.4, "CCSD(T) on a cluster": -19.2, "HSE06-D3(BJ)": -16.3, "rev-vdW-DF2": -14.2, "RPBE": null, "ωB97M-V": -17.4}, "spread_in_decades": 5.0}, {"celsius": 600, "log10_per_second": {"r²SCAN+rVV10": -4.5, "CCSD(T) on a cluster": -6.8, "HSE06-D3(BJ)": -5.1, "rev-vdW-DF2": -3.8, "RPBE": null, "ωB97M-V": -5.7}, "spread_in_decades": 3.0}]}]}, "notes": ["A separate search over sites and conformers found no product of this equation alone that lies more than 0.05 eV below this path's."], "states": {"about": "All of these are r²SCAN+rVV10's, unless a key names another method. An atom's number is its place in the cell, and a bonded neighbour is any atom within about 1.3 times the sum of the covalent radii, which at a saddle can be a mere contact. Energies count from the surface before the step, with any arriving gas far away. An imaginary wavenumber is from DFT's curvature along a direction that the optimiser's model gave, so its size is a lower limit. Stiff vibrations are the harmonic ones above 1300 cm⁻¹, of the atoms around the reacting bonds alone. Bader's charges are left out where their basins were doubtful, and on a slab with covalent bonds between like atoms, where their signs can mislead. Löwdin's are on another scale, and are too positive by the electrons that their orbitals miss, as their mean shows. A slab's gap and edges are those of the whole thin slab at its k-points, surface states and underside included, so they aren't the material's own. Those points omit Γ, so they can overstate even the slab's gap, and serve only to compare states. Where a molecule has no bound empty level, its LUMO is a state of its box. The dipole is the whole cell's, and is positive where its positive end is on top.", "in_order": [{"state": "the surface before the step", "is": "a minimum", "lengths_Å": {"Si49–Si48": 2.33}, "stiff_vibrations_per_cm": [2176], "bonded_neighbours_Å": {"Si48": "Si49 2.33, Si56 2.36, Si33 2.37, Si36 2.38", "Si49": "F81 1.58, F80 1.59, F83 1.59, Si48 2.33"}, "loewdin_charges_e": {"Si48": -0.08, "Si49": 1.66, "mean of all atoms": 0.04}, "gap_eV": {"r²SCAN+rVV10": 1.81, "HSE06-D3(BJ)": 2.25}, "band_edges_from_the_vacuum_eV": {"r²SCAN+rVV10": {"highest_filled": -5.55, "lowest_empty": -3.74}, "HSE06-D3(BJ)": {"highest_filled": -5.82, "lowest_empty": -3.57}}, "dipole_e_Å": -0.16}, {"state": "the first arriving gas", "is": "a molecule of HF", "lengths_Å": {"F85–H86": 0.92}, "stiff_vibrations_per_cm": [4095], "bonded_neighbours_Å": {"F85": "H86 0.92", "H86": "F85 0.92"}, "loewdin_charges_e": {"F85": -0.46, "H86": 0.53, "mean of all atoms": 0.04}, "homo_lumo_gap_eV": {"r²SCAN+rVV10": 9.73, "HSE06-D3(BJ)": 10.74}}, {"state": "the second arriving gas", "is": "a molecule of HF", "lengths_Å": {"F87–H88": 0.92}, "stiff_vibrations_per_cm": [4095], "bonded_neighbours_Å": {"F87": "H88 0.92", "H88": "F87 0.92"}, "loewdin_charges_e": {"F87": -0.46, "H88": 0.53, "mean of all atoms": 0.04}, "homo_lumo_gap_eV": {"r²SCAN+rVV10": 9.73, "HSE06-D3(BJ)": 10.74}}, {"state": "the adsorbed complex", "is": "a minimum off the path, the lowest that was found with the gas whole, which may lie at another site", "energy_eV": -0.73, "lengths_Å": {"F87–H86": 1.62, "F85–H86": 0.94, "F87–H88": 0.94, "H88–F83": 1.63, "F87–F83": 2.56}, "stiff_vibrations_per_cm": [2189, 3590, 3721], "bonded_neighbours_Å": {"F83": "Si49 1.63", "F85": "H86 0.94", "H86": "F85 0.94", "F87": "H88 0.94", "H88": "F87 0.94"}, "loewdin_charges_e": {"F83": -0.47, "F85": -0.48, "H86": 0.49, "F87": -0.43, "H88": 0.5, "mean of all atoms": 0.04}, "gap_eV": {"r²SCAN+rVV10": 1.81, "HSE06-D3(BJ)": 2.24}, "dipole_e_Å": -0.18}, {"state": "the path's start", "is": "a minimum", "energy_eV": -0.7, "lengths_Å": {"Si49–F85": 6.22, "F87–H86": 1.72, "Si48–H88": 5.14, "F85–H86": 0.94, "F87–H88": 0.94, "Si49–Si48": 2.33}}, {"state": "saddle 1", "is": "a saddle", "energy_eV": 0.83, "lengths_Å": {"Si49–F85": 3.88, "F87–H86": 1.63, "Si48–H88": 1.82, "F85–H86": 0.94, "F87–H88": 1.25, "Si49–Si48": 2.61}, "angles_deg": {"H86–F85–Si49": 25, "Si48–Si49–F85": 108, "F85–H86–F87": 168, "H88–F87–H86": 131, "F87–H88–Si48": 161, "Si49–Si48–H88": 42}, "imaginary_wavenumber_per_cm": 996, "stiff_vibrations_per_cm": [1332, 2198, 3639], "bonded_neighbours_Å": {"Si48": "H88 1.82, Si56 2.36, Si36 2.38, Si33 2.40, Si49 2.61", "Si49": "F80 1.57, F83 1.58, F81 1.59, F87 2.16, H88 1.75, Si48 2.61", "F85": "H86 0.94", "H86": "F85 0.94", "F87": "H88 1.25, Si49 2.16", "H88": "F87 1.25, Si49 1.75, Si48 1.82"}, "loewdin_charges_e": {"Si48": 0.02, "Si49": 1.8, "F85": -0.47, "H86": 0.48, "F87": -0.48, "H88": 0.21, "mean of all atoms": 0.04}, "gap_eV": {"r²SCAN+rVV10": 1.81, "HSE06-D3(BJ)": 2.25}, "dipole_e_Å": -0.27}, {"state": "intermediate 1", "is": "a minimum", "energy_eV": -2.04, "lengths_Å": {"Si49–F85": 2.98, "F87–H86": 2.73, "Si48–H88": 1.48, "F85–H86": 0.94, "F87–H88": 2.9, "Si49–Si48": 4.34}, "stiff_vibrations_per_cm": [2167, 2218, 3732], "bonded_neighbours_Å": {"Si48": "H88 1.48, Si56 2.34, Si36 2.35, Si33 2.36", "Si49": "F81 1.56, F83 1.56, F80 1.56, F87 1.57", "F85": "H86 0.94", "H86": "F85 0.94", "F87": "Si49 1.57", "H88": "Si48 1.48"}, "loewdin_charges_e": {"Si48": 0.14, "Si49": 2.15, "F85": -0.45, "H86": 0.48, "F87": -0.47, "H88": -0.05, "mean of all atoms": 0.04}, "gap_eV": {"r²SCAN+rVV10": 1.83, "HSE06-D3(BJ)": 2.27}, "dipole_e_Å": -0.08, "other_bonds_since_the_reactants": "Si49–F87 formed"}, {"state": "saddle 2", "is": "a saddle", "energy_eV": -0.71, "lengths_Å": {"Si49–F85": 1.8, "F87–H86": 1.12, "Si48–H88": 1.49, "F85–H86": 1.2, "F87–H88": 2.89, "Si49–Si48": 4.46}, "angles_deg": {"H86–F85–Si49": 80, "Si48–Si49–F85": 71, "F85–H86–F87": 129, "H88–F87–H86": 64, "F87–H88–Si48": 102, "Si49–Si48–H88": 40}, "imaginary_wavenumber_per_cm": 622, "stiff_vibrations_per_cm": [1936, 2176, 2203], "bonded_neighbours_Å": {"Si48": "H88 1.49, Si56 2.34, Si36 2.35, Si33 2.37", "Si49": "F81 1.57, F83 1.57, F80 1.58, F85 1.80, F87 1.83", "F85": "H86 1.20, Si49 1.80", "H86": "F87 1.12, F85 1.20", "F87": "H86 1.12, Si49 1.83", "H88": "Si48 1.49"}, "loewdin_charges_e": {"Si48": 0.13, "Si49": 2.11, "F85": -0.43, "H86": 0.48, "F87": -0.4, "H88": -0.07, "mean of all atoms": 0.04}, "gap_eV": {"r²SCAN+rVV10": 1.83, "HSE06-D3(BJ)": 2.27}, "dipole_e_Å": -0.23}, {"state": "the path's end", "is": "a minimum", "energy_eV": -2.04, "lengths_Å": {"Si49–F85": 1.57, "F87–H86": 0.94, "Si48–H88": 1.48, "F85–H86": 2.69, "F87–H88": 2.83, "Si49–Si48": 5.15}, "stiff_vibrations_per_cm": [2174, 2230, 3723], "bonded_neighbours_Å": {"Si48": "H88 1.48, Si56 2.34, Si36 2.35, Si33 2.37", "Si49": "F80 1.56, F81 1.56, F83 1.56, F85 1.57", "F85": "Si49 1.57", "H86": "F87 0.94", "F87": "H86 0.94", "H88": "Si48 1.48"}, "loewdin_charges_e": {"Si48": 0.14, "Si49": 2.15, "F85": -0.47, "H86": 0.48, "F87": -0.44, "H88": -0.05, "mean of all atoms": 0.04}, "gap_eV": {"r²SCAN+rVV10": 1.83, "HSE06-D3(BJ)": 2.27}, "dipole_e_Å": -0.09}, {"state": "the surface after the step", "is": "a minimum", "lengths_Å": {"Si48–H88": 1.48}, "stiff_vibrations_per_cm": [2161, 2202], "bonded_neighbours_Å": {"Si48": "H88 1.48, Si56 2.34, Si36 2.35, Si33 2.37", "H88": "Si48 1.48"}, "loewdin_charges_e": {"Si48": 0.13, "H88": -0.06, "mean of all atoms": 0.04}, "gap_eV": {"r²SCAN+rVV10": 1.83, "HSE06-D3(BJ)": 2.27}, "band_edges_from_the_vacuum_eV": {"r²SCAN+rVV10": {"highest_filled": -5.27, "lowest_empty": -3.44}, "HSE06-D3(BJ)": {"highest_filled": -5.52, "lowest_empty": -3.24}}, "dipole_e_Å": 0.03}, {"state": "the first leaving gas", "is": "a molecule of HF", "lengths_Å": {"F87–H86": 0.92}, "stiff_vibrations_per_cm": [4093], "bonded_neighbours_Å": {"H86": "F87 0.92", "F87": "H86 0.92"}, "loewdin_charges_e": {"H86": 0.53, "F87": -0.46, "mean of all atoms": 0.04}, "homo_lumo_gap_eV": {"r²SCAN+rVV10": 9.74, "HSE06-D3(BJ)": 10.74}}, {"state": "the second leaving gas", "is": "a molecule of SiF₄", "lengths_Å": {"Si49–F85": 1.56}, "bonded_neighbours_Å": {"Si49": "F83 1.56, F85 1.56, F81 1.56, F80 1.56", "F85": "Si49 1.56"}, "loewdin_charges_e": {"Si49": 2.19, "F85": -0.47, "mean of all atoms": 0.06}, "homo_lumo_gap_eV": {"r²SCAN+rVV10": 10.51, "HSE06-D3(BJ)": 11.53}}]}, "structures": {"about": "Positions in Å of the reacting groups and the atoms that hold them, with the vacuum along +z. The minima and saddles are r²SCAN+rVV10's. The slab is periodic in its plane, so two bonded atoms may be printed a cell apart.", "the path's start": "Si33 -0.07 5.44 12.44; Si36 2.79 2.81 12.37; Si48 1.27 4.01 13.76; Si49 1.55 5.20 15.74; Si56 0.40 2.14 14.90; F80 0.10 5.24 16.39; F81 2.51 4.55 16.82; F83 1.93 6.77 15.79; F85 4.94 10.37 16.33; H86 4.32 9.75 16.67; F87 3.15 8.63 17.22; H88 2.74 7.96 16.71", "saddle 1": "Si33 -0.05 5.45 12.48; Si36 2.78 2.79 12.38; Si48 1.24 3.92 13.80; Si49 1.89 4.63 16.23; Si56 0.36 2.05 14.93; F80 0.57 4.78 17.07; F81 2.43 3.18 16.57; F83 3.05 5.51 16.83; F85 2.91 8.38 16.13; H86 2.35 7.65 15.95; F87 1.32 6.52 15.36; H88 1.53 5.46 14.73", "saddle 2": "Si33 -0.03 5.43 12.46; Si36 2.75 2.75 12.29; Si48 1.32 3.95 13.72; Si49 1.31 5.13 18.02; Si56 0.46 2.15 14.95; F80 0.13 4.32 18.68; F81 2.29 4.05 17.44; F83 1.86 5.85 19.30; F85 1.94 6.50 17.04; H86 0.94 6.25 16.42; F87 0.15 5.48 16.64; H88 2.13 4.74 14.68", "the path's end": "Si33 -0.02 5.42 12.46; Si36 2.74 2.75 12.30; Si48 1.33 3.96 13.74; Si49 2.79 6.65 17.88; Si56 0.46 2.16 14.96; F80 1.65 6.76 18.94; F81 2.96 5.18 17.38; F83 4.13 7.09 18.55; F85 2.50 7.63 16.69; H86 0.00 6.67 16.43; F87 0.34 5.80 16.58; H88 2.15 4.73 14.69"}, "run_times": ["r²SCAN+rVV10 relaxation, with the learned potential PET-MAD choosing the steps, 15 runs (80 to 88 atoms): 23 to 266 s each on 16 vCPUs (AMD EPYC, Intel Xeon).", "r²SCAN+rVV10 single point, with a search for lower electronic states, 20 runs (80 to 88 atoms): 44 to 125 s each on 16 vCPUs (AMD EPYC, Intel Xeon).", "search for the lowest product with the learned potential PET-MAD and D3(BJ), 4 runs (82 to 88 atoms): 102 to 248 s each on 16 vCPUs (AMD EPYC, Intel Xeon).", "r²SCAN+rVV10 relaxation of a molecule in the DFT code, with the learned potential PET-MAD choosing the steps, 4 runs (2 to 5 atoms): 11 to 35 s each on 8 vCPUs (AMD EPYC).", "r²SCAN+rVV10 single point of a molecule in the DFT code, with a search for lower electronic states, 4 runs (2 to 5 atoms): 17 to 34 s each on 8 vCPUs (AMD EPYC).", "relaxations with the learned potential PET-MAD and D3(BJ) (84 atoms): 257 s on 8 vCPUs (AMD EPYC).", "search for the step's paths with the learned potential PET-MAD and D3(BJ) (88 atoms): 3,423 s on 16 vCPUs (AMD EPYC).", "starts for a second search with the learned potential PET-MAD and D3(BJ) (88 atoms): 316 s on 8 vCPUs (AMD EPYC).", "searches for saddles and their ends with a learned potential, and not DFT (88 atoms): 108 s on one shared H100.", "single points on a second search's paths with the learned potential PET-MAD and D3(BJ) (88 atoms): 127 s on 4 vCPUs (AMD EPYC).", "r²SCAN+rVV10 search for saddles and their ends in the DFT code, with the learned potential PET-MAD choosing the steps (88 atoms): 1,928 s on 16 vCPUs (Intel Xeon).", "first guesses at the step's saddles with the learned potential PET-MAD and D3(BJ) (86 atoms): 306 s on 16 vCPUs (AMD EPYC).", "relaxations with a learned potential, and not DFT (81 atoms): 10 s on one shared H100.", "checks of the proposed structures with the learned potential PET-MAD and D3(BJ) (86 atoms): 27 s on 8 vCPUs (AMD EPYC).", "rev-vdW-DF2 single point of a molecule in the DFT code, with a search for lower electronic states, 3 runs (2 to 5 atoms): 9 to 21 s each on 8 vCPUs (AMD EPYC).", "RPBE single point of a molecule in the DFT code, with a search for lower electronic states, 3 runs (2 to 5 atoms): 6 to 11 s each on 8 vCPUs (AMD EPYC).", "HSE06-D3(BJ) single point of a molecule in the DFT code, with a search for lower electronic states, 3 runs (2 to 5 atoms): 12 to 19 s each on 8 vCPUs (AMD EPYC).", "ωB97M-V single point of a molecule in the DFT code, with a search for lower electronic states, 3 runs (2 to 5 atoms): 30 to 57 s each on 8 vCPUs (AMD EPYC).", "rev-vdW-DF2 single point, with a search for lower electronic states (84 atoms): 46 s on 16 vCPUs (AMD EPYC).", "RPBE single point, with a search for lower electronic states (84 atoms): 26 s on 16 vCPUs (AMD EPYC).", "HSE06-D3(BJ) single point, with a search for lower electronic states (84 atoms): 14 s on one H200.", "ωB97M-V single point, with a search for lower electronic states (84 atoms): 36 s on one H200.", "rev-vdW-DF2 single points on 6 structures in the DFT code, with a search for lower electronic states (88 atoms): 475 s on 16 vCPUs (AMD EPYC).", "RPBE single points on 6 structures in the DFT code, with a search for lower electronic states (88 atoms): 1,020 s on 16 vCPUs (Intel Xeon).", "HSE06-D3(BJ) single points on 6 structures in the DFT code, with a search for lower electronic states (88 atoms): 95 s on one H200.", "ωB97M-V single points on 6 structures in the DFT code, with a search for lower electronic states (88 atoms): 205 s on one H200.", "r²SCAN+rVV10 force constants by finite differences in the DFT code, 7 runs (81 to 88 atoms): 294 to 881 s each on 16 vCPUs (AMD EPYC).", "r²SCAN+rVV10 force constants by finite differences in the DFT code, 3 runs (2 to 5 atoms): 25 to 86 s each on 8 vCPUs (AMD EPYC).", "single points of a molecule or a capped cluster in HSE06-D3(BJ), ωB97M-V, r²SCAN+rVV10, in a triple-zeta basis, in the DFT code, 10 runs (2 to 21 atoms): 3 to 24 s each on 8 vCPUs (AMD EPYC, Intel Xeon).", "CCSD(T) of a molecule or a capped cluster in a triple-zeta basis, with MP2 in a quadruple-zeta one, in the DFT code (17 atoms): 52 s on 16 vCPUs (AMD EPYC).", "CCSD(T) of a molecule or a capped cluster in a triple-zeta basis, with MP2 in a quadruple-zeta one, in the DFT code, 4 runs (2 to 14 atoms): 4 to 40 s each on 8 vCPUs (AMD EPYC).", "CCSD(T) of a molecule or a capped cluster in a triple-zeta basis, with MP2 in a quadruple-zeta one, in the DFT code, 5 runs (21 atoms): 53 to 147 s each on 32 vCPUs (AMD EPYC, Intel Xeon)."]}